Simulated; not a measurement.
{"material": "amorphous Sn₁₁Te₈₉", "nominal_atomic_percent": {"Sn": 11.0, "Te": 89.0}, "how_its_cells_were_made": "A learned potential (a NEP) cooled 6 melts of about 100 atoms (starting temperature 1200 K) at 0.7 K/ps, under 0.3 GPa, and another, PET-MAD, annealed them. VASP, in r²SCAN+rVV10 without spin, then relaxed each glass's atoms and volume at 0 K. The melts were cooled under a load, which was chosen to bring six trial glasses near their measured densities. So fast a quench leaves more disorder than a real glass has, and the composition may really crystallise or unmix.", "cell": "Number 1 of 6. One cell's values scatter about the glass's.", "atoms_in_the_cell": {"Sn": 11, "Te": 89}, "structure": {"method": "A learned potential's quench, last relaxed in r²SCAN+rVV10 by our DFT code.", "cubic_cell_side_angstrom": 15.235, "positions_angstrom": {"Sn": [[12.72, 15.04, 1.32], [1.27, 2.41, 0.53], [2.66, 10.9, 11.02], [11.5, 5.56, 9.73], [2.52, 7.21, 8.8], [14.15, 4.07, 2.82], [13.51, 9.05, 10.38], [13.24, 12.3, 12.87], [4.78, 7.08, 5.57], [1.45, 4.06, 6.71], [7.39, 5.81, 8.29]], "Te": [[1.6, 6.45, 12.73], [1.88, 13.67, 10.28], [15.02, 13.68, 14.94], [1.97, 6.87, 5.82], [15.06, 11.63, 2.35], [5.49, 13.18, 4.73], [14.8, 1.24, 2.76], [12.3, 1.05, 5.64], [10.91, 11.65, 1.46], [7.19, 1.1, 12.52], [12.31, 1.82, 10.87], [4.81, 9.98, 5.08], [5.37, 3.27, 1.2], [2.05, 11.01, 4.05], [7.74, 14.63, 1.55], [5.49, 9.35, 2.4], [2.85, 15.23, 12.58], [9.64, 4.36, 6.76], [9.32, 12.75, 14.64], [14.59, 11.36, 8.26], [8.23, 7.53, 4.78], [13.29, 2.86, 8.43], [0.13, 0.71, 13.31], [7.17, 13.73, 11.6], [11.13, 10.07, 5.89], [5.47, 4.34, 6.39], [10.81, 5.88, 0.96], [10.56, 7.21, 6.33], [14.02, 4.52, 5.76], [3.9, 7.56, 11.64], [12.72, 6.85, 12.07], [13.83, 7.38, 8.07], [3.77, 4.29, 8.63], [8.46, 12.71, 3.84], [7.95, 4.71, 4.45], [11.46, 12.75, 8.92], [5.57, 12.7, 14.47], [5.35, 8.04, 8.33], [5.64, 6.27, 2.84], [14.21, 7.24, 2.98], [2.71, 3.95, 13.13], [1.87, 4.64, 2.66], [0.23, 7.23, 0.42], [4.9, 10.1, 13.19], [11.25, 4.12, 3.08], [4.12, 11.97, 1.59], [9.91, 3.48, 11.17], [9.61, 1.68, 1.99], [7.2, 4.47, 14.85], [10.3, 14.67, 6.8], [2.27, 10.37, 0.09], [12.62, 10.24, 14.96], [3.07, 15.18, 1.7], [14.1, 9.42, 6.11], [1.98, 10.31, 8.26], [13.26, 12.28, 4.37], [12.66, 1.84, 14.42], [11.32, 10.78, 11.02], [14.27, 14.34, 5.99], [4.77, 0.72, 14.92], [7.09, 1.68, 7.72], [0.18, 9.98, 12.29], [2.69, 2.74, 4.48], [15.22, 4.67, 9.67], [9.65, 1.23, 8.96], [5.77, 0.57, 3.56], [8.67, 12.27, 8.52], [3.6, 0.65, 7.2], [6.37, 8.04, 14.72], [1.57, 2.58, 10.7], [8.26, 7.41, 11.95], [7.01, 4.8, 11.02], [7.03, 10.32, 11.13], [9.5, 7.69, 9.29], [11.07, 14.34, 13.2], [10.5, 8.37, 13.7], [11.6, 8.0, 2.58], [14.16, 4.17, 15.02], [2.65, 13.58, 5.38], [5.66, 2.23, 10.45], [8.52, 9.48, 0.45], [0.96, 1.3, 7.92], [5.03, 14.24, 9.72], [8.09, 1.49, 4.98], [2.82, 8.01, 1.52], [5.47, 11.5, 9.1], [9.62, 2.91, 14.69], [8.32, 10.81, 6.11], [14.27, 13.69, 10.36]]}}, "density": {"method": "The volume that VASP's r²SCAN+rVV10 gave after the learned potential's quench.", "known_error": "It was about 4% under the measured density in 32 chalcogenide glasses and films.", "g_per_cm3": 5.95}, "thermal_conductivity": {"method": "Calculated by the harmonic theory of Allen and Feldman, in r²SCAN+rVV10 without spin, by our plane-wave PAW DFT code. That relaxed the cell's atoms again at its volume, to 0.003 eV/Å, and found its force constants by perturbation theory, at 300 eV and Γ. They were interpolated to 4×4×4 wavevectors. The long-ranged forces of the Born charges are left out in this cell, where the filled and empty levels at that k-point, which may be a defect's, lie within 0.5 eV, and the levels there are smeared by 0.05 eV. A mode's diffusivity sums its couplings to the others by the heat flux, and we gave that sum's delta function a Gaussian's standard deviation of 0.26 meV, which is four spacings of the lower half of the modes. The modes have Bose–Einstein statistics, and the structure is frozen at every temperature. Anharmonicity, the long free paths of sound waves, any electrons' heat and a film's interfaces are left out.", "known_error": "It usually reads low, and it failed its check on changes. For about 35 chalcogenide glasses and films at room temperature, it gave a median of about 0.75 of the measured value, and 0.6 to 1.15 for eight in ten. Most bulk selenides read about 0.7, as did Ge₂Sb₂Te₅, the best-measured film, while one laboratory's films and two Te-rich glasses mostly read high. It followed the changes among bulk Ge–Ga–Se glasses, but among like tellurides it did worse than assuming none. Other temperatures are unchecked, and many such glasses soften or crystallise below 600 K.", "cautions": ["Some of these results are doubtful; see the notes after them."], "at_300_k_w_per_m_k": 0.158, "along_x_y_and_z_at_300_k_w_per_m_k": [0.154, 0.167, 0.153], "by_temperature_w_per_m_k": {"100 K": 0.149, "150 K": 0.154, "200 K": 0.157, "250 K": 0.158, "300 K": 0.158, "400 K": 0.159, "500 K": 0.159, "600 K": 0.159}, "notes_on_the_results": {"cautions": ["In this cell, some interpolated modes away from Γ are imaginary, and are left out."]}}, "run_times": ["r²SCAN+rVV10 relaxation, perturbation theory and Allen–Feldman sums in our DFT code (100 atoms): 3,953 s on 16 vCPUs (AMD EPYC)."]}